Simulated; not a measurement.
{"formula": "V2O3", "space_group": "C2/c", "property": "lattice thermal conductivity", "of": {"temperature_K": 600}, "method": {"name": "the phonons' Boltzmann equation with three-phonon, four-phonon and isotope scattering but none by spins, and wave-like tunnelling between branches, on forces from r²SCAN+U", "program": "The DFT code, phono3py 4.13 and FourPhonon 1.3, with our own scripts for the force constants", "known_error": "Our test against measurement left out runs that failed such a check."}, "notes": ["The forces are those of the antiferromagnetic state that was calculated, at 0 K. Heat that the spins carry is left out, and so is their scattering of phonons. That scattering would lower the lattice's part, above all where the spins are disordered. In our test at 300 K, MnF₂, MnO and MnTe, and NiO and Fe₂O₃ with a U, came out at 0.7 to 1.4 times their measured conductivities, but Cr₂O₃ at 3.4 times.", "Wavevectors q are in the reciprocal axes of the conventional cell.", "The remaining notes are on the crystal's structure and ground state.", "In our tests on oxides, the gap in r²SCAN with a U missed measured ones by 0.5 eV on average, and was about as often too wide as too narrow.", "r²SCAN+U can choose the wrong magnetic order, or give one to a crystal that really has none."], "caution": "Some of these results are doubtful; see the notes after them.", "values": {"conductivity_W_per_m_K": null}, "structure": {"cell": {"a": 8.631, "b": 5.074, "c": 5.545, "beta": 123.34}, "sites": [["V", "8f", 0.0955, 0.2469, 0.0482], ["O", "4e", 0, 0.0696, 0.25], ["O", "8f", 0.1527, 0.4, 0.7579]], "relaxed_in": "r²SCAN+U (U = 1 eV on V)", "starting_structure": "a measured one from the Crystallography Open Database"}, "ground_state": {"method": "r²SCAN+U", "program": "dft", "energy_above_hull_meV_per_atom": 0, "magnetic_order": "antiferromagnetic"}, "notes_on_the_results": {"notes": ["The conductivity isn't settled, since the fitted force constants miss the cubic forces by 26.5%, where the limit is 25%. That is a failure of the fit, which in a magnet or a metal can come of the electrons changing their state as the atoms move.", "The solution itself came to 9.83 W/(m K), as a mean over directions. That and the figures below may be far off, and count as no values. The force constants were fitted to the forces in 70 randomly displaced supercells, with Born charges found by perturbation theory with PBEsol+U, on the crystal as relaxed in that.", "By direction, the solution came to 10.4 W/(m K) along a, 8.98 along b and 10.3 along c, and its principal values are 8.98, 10.00 and 10.5. The lowest lies along b.", "The heat capacity is 3.77 MJ/(m³ K). In displacements as large as classical thermal motion's, the cubic forces are 22% of the harmonic ones. The strongest bonds set that figure, which says little of a loosely held atom. Over all the modes, most of which carry little heat, the phonons' widths are on average 2.2% of their frequencies. Four-phonon collisions make 6% of the scattering of those that carry the heat.", "Half of the heat is carried by phonons below 118 cm⁻¹, and nine tenths below 282, in a spectrum that reaches 687. Half is carried by free paths of over 17 nm, in modes that hold 1.4% of the heat capacity. Half is carried by phonons that are faster than 4.1 km/s, and half by those that live longer than 3.6 ps. These medians follow whichever modes still carry the heat, so more scattering can raise them.", "By frequency, in steps of 50 cm⁻¹ from zero, the shares of the heat are 15, 28, 20, 14, 7, 8 and 3%, with 5% above 350. By branch, counted from the lowest at each wavevector, the first 6 carry 27, 23, 25, 3, 2 and 3%, and the other 24 together 18%.", "These are the 8 modes with the largest shares of the heat on this mesh of 990 wavevectors, each with its number of equivalent wavevectors, its frequency, speed and lifetime, and their joint share: branch 3 at q = (0, 0, 1/9), ×2, 66 cm⁻¹, 8.1 km/s, 24 ps, 2.7%; branch 3 at q = (1/5, 0, −1/9), ×2, 74 cm⁻¹, 8.8 km/s, 15 ps, 2.1%; branch 3 at q = (0, 1/11, 0), ×2, 48 cm⁻¹, 8.0 km/s, 27 ps, 2.1%; branch 1 at q = (0, 1/11, 0), ×2, 24 cm⁻¹, 4.0 km/s, 92 ps, 1.9%; branch 3 at q = (1/5, 1/11, −1/9), ×4, 87 cm⁻¹, 8.4 km/s, 8.7 ps, 1.8%; branch 3 at q = (1/5, 1/11, 0), ×4, 90 cm⁻¹, 8.0 km/s, 8.7 ps, 1.6%; branch 2 at q = (1/5, 0, 0), ×2, 45 cm⁻¹, 4.7 km/s, 37 ps, 1.5%; branch 3 at q = (0, 1/11, 1/9), ×4, 82 cm⁻¹, 7.9 km/s, 7.4 ps, 1.3%. The modes nearest Γ also stand for the longer waves that the mesh misses, so their shares, and those of the lowest frequencies, depend on the mesh.", "It would be 6% higher without four-phonon scattering, the same with one isotope of each element, and the same by relaxation times. Tunnelling between modes gives 6% of it, or 0.57 W/(m K), which is left out of the shares of the heat above. Tunnelling isn't calculated again for any figure in grains, with one isotope or without four-phonon scattering. Our own correction for the longest sound waves, which phono3py's mesh samples poorly, gives 11% of the conductivity. In grains of 100 nm, whose walls scatter every phonon, it is 7.45 W/(m K), or 76% as much.", "A separate calculation of its harmonic spectrum, by frozen waves, found no imaginary mode at its own wavevectors.", "The remaining notes are on the crystal's structure and ground state.", "Against the structure on which the magnetic orders were first compared, the lowest one's relaxation strains the crystal by up to 2.5% and shifts atoms by up to 0.07 Å."]}, "run_times": {"this_property": ["Drawing of randomly displaced supercells: 3 s on 4 vCPUs (AMD EPYC).", "r²SCAN+U single point, 74 runs (spin-polarised): from 43 s (60 atoms, 12 k-points) to 4.5 min (100 atoms, 12 k-points) on 16 vCPUs, summing to 2.2 h.", "PBEsol+U single point, 4 runs (20 atoms, spin-polarised): from 8 s (36 k-points, light settings) to 15 s (48 k-points) on 4 vCPUs, summing to 48 s.", "PBEsol+U single point, 2 runs (20 atoms, spin-polarised): 12 s (256 k-points) and 12 s (200 k-points) on 16 vCPUs (AMD EPYC).", "PBEsol+U search for the lowest filling of the orbitals, 2 runs (20 atoms, 18 k-points, spin-polarised, light settings): 8 to 72 s each on 4 vCPUs (Intel Xeon).", "PBEsol+U relaxation (20 atoms, 96 k-points, spin-polarised, 9 steps): 16 s on 16 vCPUs (AMD EPYC).", "PBEsol+U single point with band energies, 2 runs (20 atoms, 200 k-points, spin-polarised): 13 s (bands at 33 k-points) and 17 s (bands at 194 k-points) on 16 vCPUs (AMD EPYC).", "PBEsol+U DFPT permittivity and Born charges with their ground state (20 atoms, 120 k-points, 640-point k-mesh for the field's response in a reduced basis, spin-polarised): 5.0 min on 32 vCPUs (AMD EPYC).", "phono3py and FourPhonon, phonon Boltzmann transport with three-phonon scattering and randomly sampled four-phonon processes, after a fit of force constants to given forces (10 atoms, 990 three-phonon q-points): 4.8 min on 16 vCPUs (AMD EPYC).", "Together these used 39 vCPU-hours."]}}